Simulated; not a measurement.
{"formula": "Dy5(BO3)2F9", "space_group": "C2/c", "property": "electric field gradients and quadrupole couplings", "method": {"name": "r²SCAN", "program": "our DFT code", "known_error": "In our tests on 74 crystals, 83 quadrupole couplings of various elements lay typically 10% from the measured ones, and within 25% four times in five, though small ones can be far off."}, "notes": ["The gradients are for atoms at rest. Vzz is the tensor's principal value of largest size. A coupling is the size of eQVzz/h, for the isotope's tabulated quadrupole moment Q (Stone, IAEA, INDC(NDS)-0833, 2021). A site's number counts its element's sites in the structure's order.", "Any hyperfine field from the 4f moments of Dy is left out.", "The remaining notes are on the crystal's structure and ground state.", "Dy is calculated as trivalent, with its 4f electrons held in the core, so their moment and levels are left out. Its PAW file is pslibrary's, regenerated with an added f projector that was set by agreement with VASP.", "The gap in r²SCAN is usually too narrow, but the 4f levels that are left out, above all Pr's and Tb's, can really lie inside a wide gap, and make the real one narrower still."], "caution": "Some of these results are doubtful; see the notes after them.", "values": {"sites": {"Dy1": {"Vzz_1e21_V_per_m2": null}, "Dy2": {"Vzz_1e21_V_per_m2": null}, "Dy3": {"Vzz_1e21_V_per_m2": null}, "B": {"Vzz_1e21_V_per_m2": 2.89, "asymmetry": 0.05, "Vzz_axis": "at 89° to its shortest bond (to O)", "isotope": "11B", "quadrupole_coupling_size_MHz": 2.84, "highest_NQR_line_MHz": 1.42}, "O1": {"Vzz_1e21_V_per_m2": -5.51, "asymmetry": 0.84, "isotope": "17O", "quadrupole_coupling_size_MHz": 3.41, "highest_NQR_line_MHz": 0.927}, "O2": {"Vzz_1e21_V_per_m2": -5.06, "asymmetry": 1.0, "isotope": "17O", "quadrupole_coupling_size_MHz": 3.13, "highest_NQR_line_MHz": 0.829}, "O3": {"Vzz_1e21_V_per_m2": 4.64, "asymmetry": 0.73, "isotope": "17O", "quadrupole_coupling_size_MHz": 2.87, "highest_NQR_line_MHz": 0.794}, "F1": {"Vzz_1e21_V_per_m2": -3.99, "asymmetry": 0.36}, "F2": {"Vzz_1e21_V_per_m2": -4.37, "asymmetry": 0.57}, "F3": {"Vzz_1e21_V_per_m2": -4.0, "asymmetry": 0.54}, "F4": {"Vzz_1e21_V_per_m2": -4.75, "asymmetry": 0.57}, "F5": {"Vzz_1e21_V_per_m2": -4.4, "asymmetry": 0.65}}}, "structure": {"cell": {"a": 20.326, "b": 6.074, "c": 8.228, "beta": 100.08}, "sites": [["Dy", "4e", 0, 0.1076, 0.25], ["Dy", "8f", 0.1101, 0.3886, 0.904], ["Dy", "8f", 0.194, 0.121, 0.3186], ["B", "8f", 0.1116, 0.0964, 0.5615], ["O", "8f", 0.0915, 0.2391, 0.4343], ["O", "8f", 0.0928, 0.1034, 0.7143], ["O", "8f", 0.159, 0.0591, 0.0382], ["F", "4e", 0, 0.4848, 0.25], ["F", "8f", 0.0313, 0.1798, 0.9833], ["F", "8f", 0.1323, 0.4242, 0.1838], ["F", "8f", 0.2111, 0.4248, 0.4808], ["F", "8f", 0.2236, 0.2252, 0.7882]], "relaxed_in": "r²SCAN", "starting_structure": "a calculated one from the Materials Project"}, "ground_state": {"method": "r²SCAN", "program": "our DFT code", "energy_above_hull_meV_per_atom": 12, "magnetic_order_without_4f_moments": "none"}, "notes_on_the_results": {"notes": ["In 10²¹ V/m², Vzz comes out as −15.3 (asymmetry 0.29) at Dy1, +21.1 (asymmetry 0.79) at Dy2 and +11.1 (asymmetry 0.25) at Dy3. That isn't given as a value, since the 4f electrons are frozen as a round shell, which leaves out their own gradient.", "Among the atoms of B, Vzz lies along 2 different directions.", "By Löwdin's projections, B's p orbital along the axis of Vzz holds 0.50 electrons, and the two across it 0.65 each on average. These counts move charge from anions to cations, so they compare only between sites with like neighbours, and to about 0.03 electron. In our tests an imbalance of under 0.2 electron followed the gradient poorly.", "Where the asymmetry is near 1, Vzz's sign and axis say little."]}, "run_times": {"this_property": ["Our DFT code, r²SCAN single point with electric field gradients (44 atoms, 100 k-points): 25 s on 16 vCPUs (AMD EPYC).", "Our DFT code, r²SCAN single point (44 atoms, 100 k-points): 38 s on 16 vCPUs (AMD EPYC).", "Together these used 17 vCPU-minutes."]}}